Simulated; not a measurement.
{"formula": "WS2", "space_group": "P6_3/mmc", "property": "point defect", "of": {"defect": "Hf on W's site"}, "method": {"name": "HSE06 supercell at one k-point, with the atoms relaxed from where r²SCAN+rVV10 left them after a search in PBEsol, and corrected for its size, with r²SCAN+rVV10's changes of energy in a larger supercell of 114 atoms", "program": "VASP 6.6.1, with our DFT code for the band gap and the permittivities, our DFT code for the step to the valence-band top and the gap's change on relaxing, and pydefect 0.10.1 for the correction", "known_error": "Twelve levels of V to Ni in five semiconductors, none an oxide or halide, lay 0.2 eV too near the valence band on average and up to 0.75; those tests had no larger supercell, no relaxation in the hybrid and no 4d or 5d guest. This method failed a later check on impurities of many sorts, though it would have passed without the cases in Ge. It missed 11 of 52 measured levels, and we allowed at most a fifth. With each missed one put at a band edge, it was off by 17% of the gap on average, and a guess of mid-gap by 24%. That leaves out 54 more, which it hadn't settled or hadn't been run for. Of the 33 in hosts other than Ge it missed 2, and was off by 9%, against that guess's 24%. Any check of this hybrid's levels against measurement, here or in the notes, used r²SCAN's step from the supercell's highest filled level to the valence-band top. None was repeated with the hybrid's own step, which is used here. That step is calculated in our DFT code, and is taken to be the same in VASP."}, "notes": ["Charges from +2 to −2 were calculated, in a supercell of 54 atoms whose images lie 9.5 Å apart. There, at one mean-value k-point, away from Γ, VASP relaxed 20 defect structures with PBEsol, and then, with r²SCAN+rVV10, the best at each charge that the defect held. A relaxation stops, often at its first step in the second functional, once it is predicted to gain under 4 meV more in the first or 8 meV in the second, and that gain is counted. One that runs out of steps may have up to 50 meV left. The size correction (after Kumagai and Oba) uses a static permittivity of 5.4 to 13.3 by axis.", "Where Hf has a partly filled d or f shell, its levels are less sure, since its starting structures and spins come from semilocal functionals, and a hybrid too can misplace such a shell.", "Each charge's spin was chosen at a k-point that splits degenerate levels, and in PBEsol unless another came close there, so a higher one may be the true one. An electron that might trap itself beside it wasn't sought. Only the nearest neighbours are listed, so longer bonds may be left out.", "Spin–orbit coupling is left out, though it is strong in the 5d shell of Hf, so any level or spin that involves that shell is less sure.", "The remaining notes are on the crystal's structure and ground state.", "The gap in r²SCAN+rVV10 is typically 20 to 30% too narrow, by our tests."], "structure": {"cell": {"a": 3.17, "c": 12.492}, "sites": [["W", "2c", "1/3", "2/3", 0.25], ["S", "4f", "1/3", "2/3", 0.6249]], "relaxed_in": "r²SCAN+rVV10", "starting_structure": "a measured one from the Crystallography Open Database"}, "values": {"host_band_gap_eV": 1.55, "stable_charges": [0, -1, -2], "transition_levels": [{"charges": "0/-1", "above_valence_band_eV": 0.23, "below_conduction_band_eV": 1.31}, {"charges": "-1/-2", "above_valence_band_eV": 0.81, "below_conduction_band_eV": 0.73}], "capture_of_a_carrier": {"charge_before": -2, "captures": "hole", "zero_phonon_line_eV": 0.81, "relaxation_energy_eV": 0.02, "mean_phonon_energy_meV": null, "huang_rhys_factor": null, "classical_barrier_to_nonradiative_capture_eV": null, "emission_peak_if_radiative_eV": 0.8, "emission_width_at_300_K_eV": 0.07}}, "ground_state": {"method": "r²SCAN+rVV10", "program": "our DFT code", "energy_above_hull_meV_per_atom": 0, "magnetic_order": "none"}, "notes_on_the_results": {"notes": ["VASP then relaxed the perfect cell and five of the defect's structures in HSE06, on the same lattice but without dispersion forces. The perfect cell's atoms moved by up to 0.02 Å, which gained 0.13 eV, and the defect's structures were given the same moves beforehand. The valence-band top is the perfect cell's highest level, moved by HSE06's own step from its k-point to the true top. The gap of 1.55 eV is HSE06's by our DFT code on r²SCAN's structure, less the 0.03 eV by which relaxing narrowed it in the crystal's own cell. These values leave out spin–orbit coupling, which narrows the ground state's gap by 0.05 eV. The step from the perfect cell's highest filled level to the valence-band top is 0.39 eV, by two HSE06 runs in our DFT code: the relaxed perfect supercell at its one k-point, and the crystal's own cell on a k-mesh, with its atoms given that part of the supercell's moves which keeps the crystal's symmetry. Having only one k-point shifts that level, usually downwards through the exact exchange, and counting the step from it cancels that error.", "With r²SCAN+rVV10, VASP also relaxed the states that are stable or nearly so in a larger supercell, of 114 atoms whose images lie 13.8 Å apart, and corrected them likewise. That changed their energies by −0.14 eV at 0, −0.14 eV at −1 and −0.17 eV at −2. HSE06 wasn't run in that cell, and its energies at those charges are given the same changes.", "As the Fermi level rises through the gap, the defect's charge goes from 0 to −1, then −2. (0/−1) lies 0.23 eV above the valence-band top and 1.31 eV below the conduction-band bottom. (−1/−2) lies 0.81 eV above the valence-band top and 0.73 eV below the conduction-band bottom. No positive state was found to be stable in the gap.", "Counting from the valence-band top, the study from r²SCAN+rVV10's energies, in HSE06's gap of 1.58 eV on r²SCAN's structure, has (0/−1) at 0.34 eV; (−1/−2) at 0.82 eV.", "At a charge of 0, it has 6 S at 2.47 Å, where W had 6 S at 2.40 Å. At a charge of −1, with one unpaired electron and 79% of the atoms' spin on six W and one Hf, it has 6 S at 2.47 Å, where W had 6 S at 2.40 Å. At a charge of −2, it has 6 S at 2.47 Å, where W had 6 S at 2.40 Å.", "In HSE06 some of the charge is in a band at a charge of +2, so that state is left out.", "The defect's own relaxation in HSE06 gained 0.00 eV at +1, 0.00 eV at 0, 0.00 eV at −1 and 0.00 eV at −2.", "At a charge of −2 the defect can capture a hole from the valence-band top, which frees 0.81 eV. The atoms then move, by 0.7 amu^½ Å in mass-weighted distance, and give 0.02 eV to phonons, so the emission peaks at 0.80 eV. They relax too little within the cell for the phonons' energy to be told from noise, but by a classical estimate the band is 0.07 eV wide at half its height at 300 K. As it came, that energy is 45 meV, for a Huang–Rhys factor of 0.4, which is only for information. The two states' parabolas cross 9.0 eV up, which is the classical barrier to capture without light. Any error in HSE06's gap passes into these energies. This isn't the light of a transition within Hf's own d or f shells, which wasn't calculated. With so little relaxation the barrier can't be told from noise either. In our one test, HSE06 put the emission of C in GaN 0.6 eV too low.", "The functionals r²SCAN+rVV10, HSE06 and DD-RSH-CAM agree that this defect can turn negative (an acceptor level), and that it is stable at a charge of 0, −1 and −2. A level counts here however deep it is, and needn't dope the crystal. Of the levels that can be compared, (0/−1) differs most: r²SCAN+rVV10, HSE06 and DD-RSH-CAM put it 22%, 15% and 18% of the way up their gaps, and differ by 7% of the gap. These results aren't independent: each hybrid starts from r²SCAN+rVV10's structures and spins and tries no other charge, and r²SCAN+rVV10 takes HSE06's band edges."]}, "run_times": {"this_property": ["Our DFT code, r²SCAN single point, 2 runs (6 atoms): 5 s (98 k-points) and 5 s (432 k-points) on 4 vCPUs (AMD EPYC).", "Our DFT code, r²SCAN single point with band energies, 4 runs (6 atoms): from 4 s (98 k-points, bands at 7 k-points) to 5 s (98 k-points, bands at 21 k-points) on 4 vCPUs (AMD EPYC), summing to 18 s.", "Our DFT code, HSE06 single point with band energies (6 atoms, 243 k-points, bands at 4 k-points): 33 s on 16 vCPUs (AMD EPYC).", "Our DFT code, r²SCAN DFPT Γ-point phonons, permittivity and Born charges with their ground state (6 atoms, 243 k-points, further k-points of its own for the field's response): 18 s on 16 vCPUs (AMD EPYC).", "pydefect, finite-size charge corrections, 29 runs: 2 to 4 s each on 4 vCPUs (AMD EPYC), summing to 75 s.", "Our DFT code, HSE06 single point of the perfect supercell for the step to the valence-band top (54 atoms, 1 k-point): 24 s on 16 vCPUs (Intel Xeon).", "Our DFT code, HSE06 single point with band edges, on the relaxed atoms, for the step to the valence-band top (6 atoms, 162 k-points): 11 s on 16 vCPUs (Intel Xeon).", "Our DFT code, HSE06 single point with band edges for the step to the valence-band top (6 atoms, 162 k-points): 6 s on 16 vCPUs (Intel Xeon).", "Its runs, timed or not, include those on the perfect crystal, and the semilocal search for the defect's structures."]}}